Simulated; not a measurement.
{"material": "amorphous SiO₂/largely crystalline HfO₂ with an oxide layer of Dy, at 3.6×10¹⁴ cations/cm²", "family": "thinner and thicker dipole layers between amorphous silica and largely crystalline hafnia", "design": {"dopant": "Dy", "codopant": null, "share": 50, "cations": 4}, "added_cations_1e14_per_cm2": {"Dy": 3.63}, "method": "Learned potentials made this structure. NEP89 quenched the two films, and PET-MAD relaxed them, and then, with every mass set to 25 u, melted the middle of the stack at 5000 K, held it at 3200 K for 4.5 ps, cooled it to 1400 K in 9 ps and then to 100 K, and relaxed it. r²SCAN in our DFT code at 500 eV (PAW, Γ point, dipole correction) then relaxed it for up to 12 steps, towards 0.12 eV/Å. Atoms tagged 0 stayed where the potentials put them, and those tagged 2 moved as one body. The undoped stacks' and crystalline oxides' values were calculated beforehand in our DFT code, with the same PAW files. A threshold shift is the vacuum step of a blank, which is the same stack with a layer of HfO₂, less this stack's. The learned potential is poor for open 4f shells, so it melted Y in place of Dy, and only the DFT relaxation tells the two apart. There Dy is trivalent, with its 4f electrons held in the core, so their levels are left out of the gap. The blank's layer has as many cations as this one. What HSE06 adds to the blank is taken from a blank with eight. No cell was tested for whether bonds still join the silica to the hafnia.", "check_against_measurements": "At this dose the method failed its check. With La, Al and Y, mean shifts from the blank were 0.165 V off, where predicting no shift gives 0.166, though the three came out in the measured order. From the stack with no layer, which wasn't the check's zero, they were 0.05 V off. The measured values were interpolated or scaled from other doses, and the other elements and quantities are unchecked at this one. Measured with Dy alone, in other stacks: about −0.25 V from a 1 nm cap, of which an unknown share reached the interface (Van Elshocht et al., Journal of Vacuum Science and Technology B 27, 209, 2009).", "limits": "There is no silicon channel, gate metal or fixed charge, and the layer was put at the interface by hand. The potentials have no explicit long-range electrostatics. PET-MAD's energies favour large dipoles more than r²SCAN's do, so it probably exaggerates differences between layers. The slab's free faces can set its gap. The melt's height is fixed by an assumed volume for each oxide, which the added thickness mostly repeats.", "note": "This is one small glass. Its step scatters from glass to glass by 0.6 to 1.2 V, depending on the layer, so only the mean of many is a prediction. A state's shares are as our DFT code divides it among the atoms, and another division would give other shares.", "caution": "Some of these results are doubtful; see the notes after them.", "zero_of_the_shifts": "The blank only adds HfO₂ to HfO₂, which should shift nothing, yet its vacuum step lies 0.21 ± 0.05 V from that of the stack with no layer, for an unknown cause. So the zero of these shifts is unsure by about that much, and those from the blank were mostly more negative than the measured ones. This layer's mean shift is negative from the blank and positive from the stack with no layer, so the calculation doesn't show which way it moves a threshold.", "threshold_shift_of_all_cells_V": {"mean": -0.096, "standard_error": 0.072, "cells": 127, "mean_from_the_stack_with_no_layer": 0.116}, "r2SCAN": {"vacuum_step_hafnia_less_silica_eV": 0.285, "slab_gap_eV": 2.821, "highest_filled_state_shares": {"Si": 0.0, "O": 0.93, "Hf": 0.06, "Dy": 0.0}, "lowest_empty_state_shares": {"Si": 0.33, "O": 0.62, "Hf": 0.02, "Dy": 0.03}, "threshold_shift_V": -1.606, "largest_force_left_eV_per_angstrom": 1.055, "dopants": {"Dy": {"effective_coordination_number": 4.87, "oxygen_bond_angstrom": 2.243, "share_of_its_oxygens_on_Si": 0.72, "share_of_its_oxygens_on_Hf": 0.44}}, "Si_O_Si_bridges": 38, "oxygens_on_one_Si": 19, "O_O_bonds": 0}, "structure_from_the_learned_potentials": {"cell_angstrom": [10.5, 10.5, 28.0], "elements": "Si Si O O O O Si Si O Si Si Si O O Si O O O O O Si Si Si O Si Si O O Si Si O Si O O O O O Si Si O O O O O O O O O O O Si O Si O O O Si O O O Si O O O O O O O O Si Si O O O O O Hf Hf Hf O O O Hf O O O O O Hf O Hf O Hf O O O O Hf O O Hf O Hf Hf Hf O O Hf Hf O Hf O O O O O Hf O O O O O Hf Hf Hf O Hf O Hf O O O O O O Hf O O O O O Hf O Hf O O O Dy O O O Dy Dy Dy", "tags": "1110111010001000001010101001111100010000111001100100101001011110011001011121111112121222212121211222122211121122221211122121211222111122222211211111111111", "positions_angstrom": [[1.512, 0.321, 15.56], [8.232, 0.913, 9.19], [2.18, 5.853, 9.661], [2.651, 1.291, 7.243], [2.852, 4.741, 17.292], [5.266, 9.129, 15.21], [3.7, 8.73, 15.425], [8.625, 1.405, 6.133], [5.778, 6.148, 14.896], [2.862, 2.906, 7.173], [1.826, 6.92, 8.526], [10.411, 3.842, 6.084], [1.149, 3.717, 10.609], [6.499, 3.457, 7.406], [7.624, 4.631, 7.451], [4.256, 3.054, 6.252], [7.015, 5.874, 6.627], [8.949, 10.359, 5.711], [2.915, 10.08, 15.904], [7.37, 8.236, 5.585], [0.245, 9.935, 10.554], [3.783, 0.12, 7.28], [2.539, 4.305, 9.95], [3.461, 9.398, 6.249], [6.546, 9.388, 14.243], [7.291, 8.768, 8.791], [8.755, 1.414, 7.776], [8.05, 4.032, 17.927], [8.544, 2.925, 16.815], [7.684, 3.815, 10.201], [10.082, 3.643, 16.647], [5.114, 4.362, 11.901], [2.096, 7.242, 5.38], [6.136, 8.044, 7.901], [7.091, 1.838, 5.647], [6.223, 3.97, 10.814], [9.135, 4.276, 6.996], [0.604, 6.722, 5.867], [6.324, 7.329, 6.437], [3.176, 3.6, 8.632], [0.361, 9.868, 14.982], [6.438, 0.39, 13.728], [7.875, 9.215, 15.239], [7.843, 4.937, 9.014], [9.776, 2.42, 5.501], [7.68, 8.041, 10.158], [1.482, 8.431, 9.129], [1.421, 3.504, 6.666], [3.222, 7.095, 7.703], [7.756, 2.223, 9.939], [3.409, 7.758, 6.225], [8.639, 8.682, 7.832], [6.466, 6.452, 13.484], [4.869, 7.239, 5.716], [3.732, 3.309, 15.349], [10.0, 7.893, 5.602], [8.78, 8.806, 6.184], [1.692, 0.076, 10.34], [7.026, 10.352, 9.039], [0.11, 6.121, 11.34], [10.464, 4.527, 11.477], [6.714, 8.109, 13.185], [8.964, 4.084, 11.127], [5.224, 0.85, 7.056], [3.758, 9.966, 8.741], [0.211, 4.092, 13.022], [3.601, 4.258, 11.178], [0.204, 5.249, 5.247], [0.657, 6.54, 7.484], [2.74, 9.337, 9.852], [5.748, 2.313, 6.534], [9.521, 0.236, 9.97], [5.9, 0.845, 16.815], [3.899, 9.612, 18.57], [7.756, 2.647, 22.748], [1.075, 1.04, 16.998], [7.162, 5.971, 17.307], [4.459, 4.398, 18.663], [9.806, 8.241, 15.486], [3.107, 5.566, 13.683], [0.494, 2.712, 19.002], [2.506, 6.152, 22.742], [10.328, 7.83, 18.603], [10.197, 2.65, 22.691], [9.137, 9.31, 17.641], [7.758, 6.146, 22.743], [2.499, 9.651, 22.745], [10.151, 7.903, 20.734], [8.902, 7.899, 22.321], [8.841, 6.375, 18.55], [6.315, 9.647, 21.221], [0.797, 6.053, 19.095], [8.903, 0.896, 22.323], [0.56, 7.621, 16.798], [7.428, 4.394, 20.931], [7.762, 3.026, 15.427], [7.97, 5.888, 13.209], [3.649, 0.898, 22.321], [4.902, 0.897, 20.736], [7.431, 0.895, 20.935], [2.071, 3.025, 16.63], [4.902, 7.896, 20.734], [3.65, 7.9, 22.318], [3.652, 4.399, 22.322], [10.315, 0.801, 18.543], [6.437, 9.921, 19.087], [8.76, 6.262, 15.891], [1.066, 6.152, 21.215], [10.046, 5.111, 14.761], [6.142, 6.019, 19.098], [6.316, 6.146, 21.22], [7.43, 7.898, 20.933], [4.902, 4.398, 20.738], [10.153, 0.898, 20.735], [0.761, 9.625, 19.129], [10.198, 6.151, 22.688], [3.871, 5.502, 15.617], [3.729, 7.461, 16.488], [3.427, 2.394, 18.063], [2.18, 7.902, 20.927], [2.181, 0.902, 20.929], [6.432, 7.888, 17.348], [6.315, 2.644, 21.221], [4.789, 0.948, 18.576], [1.063, 9.652, 21.216], [8.664, 1.43, 17.485], [7.182, 9.779, 17.272], [10.194, 9.652, 22.69], [1.066, 2.65, 21.218], [2.504, 2.651, 22.747], [5.79, 2.689, 19.162], [1.378, 4.55, 15.253], [3.622, 6.215, 19.085], [1.789, 1.725, 14.766], [4.94, 9.647, 22.688], [8.903, 4.396, 22.318], [4.946, 2.647, 22.695], [4.948, 6.151, 22.694], [7.751, 9.648, 22.753], [2.18, 4.4, 20.931], [5.441, 4.828, 16.939], [9.966, 4.621, 18.694], [10.152, 4.396, 20.732], [4.636, 7.768, 18.598], [3.221, 8.453, 11.054], [3.002, 8.311, 14.064], [5.477, 5.894, 12.295], [8.82, 7.363, 11.796], [0.007, 6.976, 14.018], [10.499, 8.898, 11.687], [4.956, 3.287, 13.078], [2.501, 3.487, 13.485], [5.821, 2.14, 14.886], [2.074, 7.257, 12.59]]}, "structure_after_r2SCAN": {"cell_angstrom": [10.5, 10.5, 28.0], "elements": "Si Si O O O O Si Si O Si Si Si O O Si O O O O O Si Si Si O Si Si O O Si Si O Si O O O O O Si Si O O O O O O O O O O O Si O Si O O O Si O O O Si O O O O O O O O Si Si O O O O O Hf Hf Hf O O O Hf O O O O O Hf O Hf O Hf O O O O Hf O O Hf O Hf Hf Hf O O Hf Hf O Hf O O O O O Hf O O O O O Hf Hf Hf O Hf O Hf O O O O O O Hf O O O O O Hf O Hf O O O Dy O O O Dy Dy Dy", "tags": "1110111010001000001010101001111100010000111001100100101001011110011001011121111112121222212121211222122211121122221211122121211222111122222211211111111111", "positions_angstrom": [[1.396, 0.824, 15.582], [8.144, 0.99, 9.188], [2.118, 5.838, 9.627], [2.651, 1.291, 7.243], [2.689, 5.29, 17.285], [5.108, 9.516, 14.964], [3.558, 9.211, 15.363], [8.625, 1.405, 6.133], [5.87, 6.577, 15.035], [2.862, 2.906, 7.173], [1.826, 6.92, 8.526], [10.411, 3.842, 6.084], [1.585, 3.855, 11.068], [6.499, 3.457, 7.406], [7.624, 4.631, 7.451], [4.256, 3.054, 6.252], [7.015, 5.874, 6.627], [8.949, 10.359, 5.711], [2.817, 10.576, 15.88], [7.37, 8.236, 5.585], [0.177, 10.213, 10.635], [3.783, 0.12, 7.28], [2.772, 4.411, 9.997], [3.461, 9.398, 6.249], [6.544, 9.776, 14.269], [7.291, 8.768, 8.791], [8.755, 1.414, 7.776], [7.896, 4.653, 17.938], [8.351, 3.518, 16.838], [7.864, 3.842, 10.228], [9.876, 4.21, 16.588], [5.327, 4.668, 11.982], [2.096, 7.242, 5.38], [6.136, 8.044, 7.901], [7.091, 1.838, 5.647], [6.735, 4.175, 11.318], [9.135, 4.276, 6.996], [0.604, 6.722, 5.867], [6.324, 7.329, 6.437], [3.176, 3.6, 8.632], [0.239, 10.403, 14.949], [6.477, 0.779, 13.735], [7.784, 9.69, 15.38], [7.843, 4.937, 9.014], [9.776, 2.42, 5.501], [7.69, 8.071, 10.166], [1.511, 8.422, 9.081], [1.421, 3.504, 6.666], [3.222, 7.095, 7.703], [7.593, 2.306, 9.865], [3.409, 7.758, 6.225], [8.639, 8.682, 7.832], [6.594, 6.77, 13.628], [4.869, 7.239, 5.716], [3.644, 3.815, 15.41], [10.0, 7.893, 5.602], [8.78, 8.806, 6.184], [1.612, 0.184, 10.167], [7.026, 10.352, 9.039], [0.032, 6.221, 11.247], [10.595, 4.632, 11.507], [6.935, 8.416, 13.306], [9.361, 3.868, 10.798], [5.224, 0.85, 7.056], [3.758, 9.966, 8.741], [0.065, 4.382, 13.101], [4.108, 4.675, 10.864], [0.204, 5.249, 5.247], [0.657, 6.54, 7.484], [2.664, 9.392, 9.812], [5.748, 2.313, 6.534], [9.428, 0.466, 10.075], [5.724, 1.338, 16.81], [3.725, 10.199, 18.596], [7.583, 3.272, 22.775], [0.925, 1.551, 17.003], [7.002, 6.592, 17.319], [4.267, 4.956, 18.716], [9.721, 8.715, 15.389], [3.11, 6.003, 13.684], [0.332, 3.344, 18.974], [2.333, 6.777, 22.769], [10.197, 8.468, 18.636], [10.024, 3.275, 22.718], [8.996, 10.018, 17.893], [7.585, 6.771, 22.77], [2.326, 10.276, 22.773], [9.978, 8.528, 20.762], [8.729, 8.524, 22.348], [8.7, 7.02, 18.511], [6.142, 10.272, 21.248], [0.626, 6.666, 19.117], [8.73, 1.521, 22.35], [0.389, 8.264, 16.8], [7.255, 5.019, 20.959], [7.549, 3.574, 15.453], [8.067, 6.083, 13.35], [3.476, 1.524, 22.348], [4.728, 1.522, 20.764], [7.258, 1.52, 20.962], [1.923, 3.546, 16.651], [4.729, 8.522, 20.761], [3.476, 8.525, 22.345], [3.479, 5.024, 22.35], [10.159, 1.378, 18.577], [6.251, 10.538, 19.133], [8.681, 6.821, 15.88], [0.893, 6.777, 21.242], [9.849, 5.531, 14.77], [6.0, 6.674, 19.12], [6.143, 6.771, 21.247], [7.256, 8.524, 20.96], [4.728, 5.023, 20.765], [9.98, 1.524, 20.762], [0.668, 10.244, 19.167], [10.025, 6.776, 22.715], [3.8, 5.976, 15.683], [3.649, 7.971, 16.444], [3.243, 2.954, 18.112], [2.006, 8.528, 20.954], [2.008, 1.527, 20.957], [6.285, 8.518, 17.359], [6.142, 3.27, 21.248], [4.623, 1.512, 18.608], [0.89, 10.277, 21.243], [8.496, 2.038, 17.511], [7.09, 10.386, 17.376], [10.02, 10.277, 22.718], [0.893, 3.276, 21.245], [2.331, 3.276, 22.774], [5.611, 3.289, 19.174], [1.25, 5.03, 15.219], [3.46, 6.808, 19.085], [1.715, 2.221, 14.799], [4.767, 10.272, 22.716], [8.73, 5.021, 22.346], [4.773, 3.272, 22.722], [4.775, 6.776, 22.721], [7.578, 10.273, 22.781], [2.007, 5.026, 20.959], [5.278, 5.401, 17.042], [9.804, 5.24, 18.728], [9.979, 5.022, 20.76], [4.486, 8.355, 18.626], [3.128, 8.637, 11.099], [2.725, 8.792, 14.08], [5.639, 6.194, 12.429], [8.878, 7.54, 11.848], [-0.107, 7.415, 13.931], [10.489, 9.126, 11.723], [4.811, 3.613, 13.095], [2.425, 3.942, 13.545], [5.728, 2.521, 14.88], [1.965, 7.571, 12.665]]}, "notes_on_the_results": {"known_limit": "Where our DFT code holds a lanthanide's 4f shell in the core, it uses pslibrary's PAW files with an added f projector. That projector was set by agreement with VASP, so a repeat in VASP isn't wholly independent. "}, "run_times": ["melt and quench of 2 cells with the learned potential PET-MAD, 64 runs (154 atoms): 2,453 to 8,651 s each on 4 vCPUs (AMD EPYC, Intel Xeon).", "r²SCAN relaxation in our DFT code, 128 runs (154 atoms): 119 to 1,497 s each on 16 vCPUs (AMD EPYC, Intel Xeon).", "HSE06 single point in our DFT code, 4 runs (154 atoms): 420 to 805 s each on 16 vCPUs (AMD EPYC, Intel Xeon)."]}